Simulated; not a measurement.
{"formula": "Ba3Fe3Se7", "space_group": "P6_3mc", "property": "a calculation that gave no result", "of": {"calculation": "magnetocrystalline anisotropy", "settings": {"functional": "r2SCAN", "self-consistent": false}}, "method": {"name": "magnetocrystalline anisotropy, for the crystal as relaxed in r²SCAN+rVV10", "program": "dft"}, "notes": ["The remaining notes are on the crystal's structure and ground state.", "A non-collinear magnetic order, of which none was calculated, may be lower.", "Without a U, the gap in r²SCAN+rVV10 of a compound with moments on an open d shell can be several times too narrow.", "r²SCAN+rVV10 can choose the wrong magnetic order, or give one to a crystal that really has none."], "caution": "The crystal's structure or ground state is in some doubt; see the notes after the results.", "structure": {"cell": {"a": 10.895, "c": 7.289}, "sites": [["Ba", "6c", 0.1854, 0.8146, 0], ["Fe", "6c", 0.2482, 0.7518, 0.4856], ["Se", "2b", "1/3", "2/3", 0.7391], ["Se", "6c", 0.1308, 0.8692, 0.5811], ["Se", "6c", 0.4556, 0.5444, 0.3122]], "relaxed_in": "r²SCAN+rVV10", "starting_structure": "a measured one from the Crystallography Open Database"}, "ground_state": {"method": "r²SCAN+rVV10", "program": "dft", "energy_above_hull_meV_per_atom": 0, "magnetic_order": "antiferromagnetic"}, "notes_on_the_results": {"notes": ["The anisotropy is not settled, since the spins' response to spin–orbit coupling comes out unstable. An unstable response may be the method's fault, or the calculated collinear order may be no minimum.", "The remaining notes are on the crystal's structure and ground state.", "In its magnetic order, a distortion strains the crystal by up to 1.6% and shifts atoms by up to 0.08 Å, which is averaged out in the structure that is given."]}, "run_times": {"this_calculation": ["r²SCAN single point with force-theorem magnetic anisotropy, stopped by an error, 3 runs (26 atoms, 20 k-points, spin-polarised): 7.0 to 11 min each on 16 vCPUs (AMD EPYC), summing to 26 min."]}}